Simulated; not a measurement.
{"formula": "MgCdTe2", "space_group": "R3m", "property": "point defect", "of": {"defect": "Cr on Mg's site"}, "method": {"name": "r²SCAN+rVV10 supercell at one k-point, searched from several starting structures in PBEsol, corrected for its size, and set against HSE06's band edges", "program": "VASP 6.6.1, with our DFT code for the band edges and the permittivity, and pydefect 0.10.1 for the correction", "known_error": "Twenty-nine levels of Ti to Cu, nearly all in tetrahedral semiconductors, were 0.2 eV from measured ones on average, but both in gaps of over 3.5 eV were 0.8 too high; formation energies were 0.5 eV off for Schottky and Frenkel pairs, nearly all in halides, and a like calculation of neutral oxygen vacancies was 0.8 eV off."}, "notes": ["Charges from +4 to −2 were calculated, in a supercell of 48 atoms whose images lie 12.1 Å apart. There, at one mean-value k-point, away from Γ, VASP relaxed 38 defect structures with PBEsol, and then, with r²SCAN+rVV10, the best at each charge that the defect held. A relaxation stops, often at its first step in the second functional, once it is predicted to gain under 4 meV more in the first or 8 meV in the second, and that gain is counted. One that runs out of steps may have up to 50 meV left. The size correction (after Kumagai and Oba) uses a static permittivity of 8.6 to 8.7 by axis.", "Where Cr has a partly filled d or f shell, its levels are less sure, since r²SCAN misplaces such a shell.", "Only the nearest neighbours are listed, so longer bonds may be left out.", "The remaining notes are on the crystal's structure and ground state.", "The gap in r²SCAN+rVV10 is typically 20 to 30% too narrow, by our tests.", "With spin–orbit coupling a gap in r²SCAN+rVV10 is usually too narrow, so it needn't be nearer the real one than the gap without."], "caution": "Some of these results are doubtful; see the notes after them.", "structure": {"cell": {"a": 4.585, "c": 22.399}, "sites": [["Mg", "3a", 0, 0, 0], ["Cd", "3a", 0, 0, 0.4986], ["Te", "3a", 0, 0, 0.3725], ["Te", "3a", 0, 0, 0.8755]], "relaxed_in": "r²SCAN+rVV10", "starting_structure": "a calculated one from the Alexandria database"}, "values": {"host_band_gap_eV": 2.22, "stable_charges": [1, 0, -1], "transition_levels": [{"charges": "+1/0", "above_valence_band_eV": 0.51, "below_conduction_band_eV": 1.71}, {"charges": "0/-1", "above_valence_band_eV": 1.59, "below_conduction_band_eV": 0.63}], "formation_energy_with_fermi_level_at_valence_band_top_eV": {"+2": 0.63, "+1": 0.39, "0": 0.9, "-1": 2.48}, "formation_energy_with_fermi_level_in_mid_gap_eV": 0.9, "growth_for_these_energies": {"favours_the_defect": "most", "chemical_potentials_from_elements_at_0_K_eV": {"Cr": 0.0, "Mg": -1.26}, "in_equilibrium_with": ["elemental Cr", "solid CdTe from the Materials Project", "solid Cr₃Te₄ from the Materials Project"]}, "unpaired_electrons": {"+1": 3, "0": 4, "-1": 5}, "capture_of_a_carrier": {"charge_before": -1, "captures": "hole", "zero_phonon_line_eV": 1.59, "relaxation_energy_eV": 0.17, "mean_phonon_energy_meV": 21, "huang_rhys_factor": 7.9, "classical_barrier_to_nonradiative_capture_eV": 3.06, "emission_peak_if_radiative_eV": 1.42, "emission_width_at_300_K_eV": 0.22}}, "ground_state": {"method": "r²SCAN+rVV10", "program": "our DFT code", "energy_above_hull_meV_per_atom": 2, "magnetic_order": "none"}, "notes_on_the_results": {"notes": ["Aligned by the mean electrostatic potential, HSE06's valence-band top lies 0.25 eV below r²SCAN+rVV10's, and its conduction-band bottom 0.13 eV above r²SCAN+rVV10's, whose gap is 1.84 eV with the supercell's settings. These values leave out spin–orbit coupling, which narrows the ground state's gap by 0.26 eV. Unless it is said below, a deep level stays put while those edges move, so its depth changes by that edge's shift.", "At a charge of +1, with three unpaired electrons and 86% of the atoms' spin on one Cr, it has 4 Te at 2.68 Å, where Mg had 4 Te at 2.79 Å. At a charge of 0, with four unpaired electrons and 94% of the atoms' spin on one Cr, it has 4 Te at 2.70 to 2.76 Å, where Mg had 4 Te at 2.79 Å. At a charge of −1, with five unpaired electrons and 95% of the atoms' spin on one Cr, it has 4 Te at 2.76 Å, where Mg had 4 Te at 2.79 Å.", "These energies put the crystal 2 meV per atom above its competing phases of other formulas, which is within the functional's error, so it is taken as level with them, which narrows the chemical potentials' range or fixes them.", "At a charge of −1 the defect can capture a hole from the valence-band top, which frees 1.59 eV. The atoms then move, by 2.9 amu^½ Å in mass-weighted distance, and give 0.17 eV to phonons, so the emission peaks at 1.42 eV. Of that relaxation, 0.08 eV is the correction for the cell's size, mostly for the ions' polarisation beyond it. The motion and its forces are only those within the cell. By the forces that set off that motion, the phonons' mean energy is 21 meV, and so the Huang–Rhys factor is 7.9. That makes the band 0.14 eV wide at half its height in the cold, and 0.22 eV at 300 K. The two states' parabolas cross 3.1 eV up, which is the classical barrier to capture without light. Any error in HSE06's gap passes into these energies. Stiff modes rule the phonons' mean energy, so the Huang–Rhys factor is a lower bound. This isn't the light of a transition within Cr's own d or f shells, which wasn't calculated. In our tests in GaN, this method's emission peaks were 0.15 to 0.9 eV too low.", "With the Fermi level at the valence-band top, the formation energy is 3.52 eV at a charge of +4 and 8.77 eV at −2. By these runs those charges are never stable, and in a larger cell the defect may not keep them."]}, "run_times": {"this_property": ["Our DFT code, r²SCAN single point, 2 runs (4 atoms): 4 s (64 k-points) and 8 s (256 k-points) on 4 vCPUs (AMD EPYC).", "Our DFT code, r²SCAN single point with band energies, 3 runs (4 atoms): from 4 s (196 k-points, bands at 4 k-points) to 11 s (64 k-points, bands at 68 k-points) on 4 vCPUs (AMD EPYC), summing to 20 s.", "Our DFT code, HSE06 single point (4 atoms, 64 k-points): 15 s on 16 vCPUs (AMD EPYC).", "Our DFT code, r²SCAN DFPT Γ-point phonons, permittivity and Born charges with their ground state (4 atoms, 108 k-points, 500-point k-mesh for the density and further k-points of its own for the field's response): 48 s on 4 vCPUs (AMD EPYC).", "pydefect, finite-size charge corrections, 37 runs: 1 to 4 s each on 4 vCPUs, summing to 95 s.", "Its runs, timed or not, include those on the perfect crystal, and any on an element, but not those behind its hull of competing phases."]}}